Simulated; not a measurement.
{"formula": "C16H15ClN4O2", "space_group": "P-1", "property": "refractive index and optical absorption", "method": {"name": "r²SCAN+rVV10 by independent particles, moved to HSE06's gap, without excitons, local fields, phonons or spin–orbit coupling", "program": "dft", "known_error": "In our tests on three crystals of molecules or rare-gas atoms the refractive index was 6 to 9% too high, partly because their relaxed cells are denser than the measured ones."}, "notes": ["Local fields, which are strong in a molecule or a molecular ion, would lower the index most along its bonds, and can halve the birefringence, though they hardly changed a carbonate's.", "The onsets rest on HSE06's gap, which is too narrow in such crystals, and leave out excitons, which lower a real edge and so take back much of that error, or reverse it. In our two tests, that gap lay 0.3 and 0.4 eV above the measured edge of absorption.", "Coordinates of k are in the reciprocal axes of the conventional cell.", "The remaining notes are on the crystal's structure and ground state.", "In a crystal of molecules, the gap in r²SCAN+rVV10 was typically 35 to 45% narrower than by G₀W₀ in our tests."], "values": {"refractive_index_at_long_wavelengths": 1.9, "electronic_permittivity": 3.73, "refractive_index_at_589_nm": 2.08, "refractive_index_at_589_nm_by_polarisation": {"at 35° from a": 1.54, "at 44° from b": 1.94, "at 49° from b": 2.77}, "birefringence_at_long_wavelengths": 0.804, "birefringence_at_589_nm": 1.238, "abbe_number": 3.6, "onset_of_direct_absorption_at_1_per_μm_eV": 2.75, "onset_above_band_gap_eV": 0.0, "onset_of_direct_absorption_at_10_per_μm_eV": 2.75, "direct_absorption_at_589_nm_per_μm": 0, "efficiency_of_an_ideal_solar_cell_0.5_μm_thick_by_direct_absorption_percent": 6.7}, "structure": {"cell": {"a": 7.937, "b": 8.171, "c": 12.249, "alpha": 79.89, "beta": 79.23, "gamma": 67.27}, "sites": [["C", "2i", 0.0168, 0.2268, 0.2444], ["C", "2i", 0.0142, 0.3936, 0.2088], ["C", "2i", 0.0161, 0.7674, 0.1119], ["C", "2i", 0.0712, 1.0083, 0.6378], ["C", "2i", 0.0944, 0.8269, 0.6591], ["C", "2i", 0.1279, 0.4312, 0.1099], ["C", "2i", 0.1813, 0.0649, 0.5504], ["C", "2i", 0.2257, 0.7079, 0.5877], ["C", "2i", 0.2604, 0.5778, 0.978], ["C", "2i", 0.3125, 0.9474, 0.4801], ["C", "2i", 0.3319, 0.7681, 0.4994], ["C", "2i", 0.3264, 0.3983, 0.9642], ["C", "2i", 0.3221, 0.7032, 0.9039], ["C", "2i", 0.4709, 0.2566, 0.2616], ["C", "2i", 0.4679, 0.5589, 0.1971], ["C", "2i", 0.4743, 0.8598, 0.1341], ["H", "2i", 0.0336, 0.8957, 0.311], ["H", "2i", -0.0551, 0.7455, 0.1946], ["H", "2i", 0.0735, 0.4956, 0.7447], ["H", "2i", 0.1012, 0.8426, 0.1161], ["H", "2i", 0.1081, 0.1214, 0.1944], ["H", "2i", 0.0835, 0.1567, 0.9457], ["H", "2i", 0.2449, 0.5675, 0.6011], ["H", "2i", 0.3972, 0.9947, 0.4123], ["H", "2i", 0.3691, 0.3335, 0.3238], ["H", "2i", 0.3793, 0.9357, 0.0735], ["H", "2i", 0.4302, 0.6755, 0.4438], ["H", "2i", 0.4107, 0.0942, 0.8808], ["H", "2i", 0.4094, 0.1941, 0.2172], ["H", "2i", 0.4154, 0.8468, 0.6995], ["H", "2i", 0.4038, 0.8782, 0.2187], ["O", "2i", 0.271, 0.8645, 0.9088], ["O", "2i", 0.3434, 0.6178, 0.272], ["N", "2i", 0.1325, 0.5969, 0.072], ["N", "2i", 0.2469, 0.3069, 0.0444], ["N", "2i", 0.4569, 0.3307, 0.8771], ["N", "2i", 0.4581, 0.6224, 0.8179], ["Cl", "2i", 0.1538, 0.2896, 0.5296]], "relaxed_in": "r²SCAN+rVV10", "starting_structure": "a measured one from the Crystallography Open Database"}, "ground_state": {"method": "r²SCAN+rVV10", "program": "dft", "energy_above_hull_meV_per_atom": 222, "magnetic_order": "none"}, "notes_on_the_results": {"notes": ["Every transition is moved up by 0.62 eV, which makes the least direct gap 2.75 eV, as in HSE06. That is also its band gap.", "The transition across r²SCAN+rVV10's least direct gap, at the zone-boundary point k = (0, 0.5, 0.5), is allowed: its Kane energy 2|p|²/m is 2.28 eV, as a mean over polarisations.", "Some polarisation reaches 1 per μm at 2.75 eV, and each has done so by 3.78 eV. But they don't all reach it at once until 4.31 eV.", "Up to 10 eV, the mean ε₂, smoothed by 0.1 eV, has peaks of 8.1 at 3.1 eV, 1.7 at 4.4 eV, 2.7 at 5.7 eV and 2.1 at 6.6 eV.", "The mean indices, the absorption, its onsets and the efficiency are from n and k averaged over the three principal polarisations, whose permittivities are the eigenvalues of the complex tensor. The electronic permittivity is the mean of those eigenvalues in the static limit, and so needn't be the mean index squared.", "Sunlight (AM1.5G) offers 3.5 mA/cm² above the band gap of 2.75 eV, of which a film 500 nm thick on a mirror, with no reflection at its front, absorbs 3.0. With only the radiative loss of a perfect absorber with that gap, a film's efficiency would be 6.7%.", "At photon energies where a polarisation has a negative ε₁ and an ε₂ under 0.05, it reflects light and hardly absorbs it, so its k counts as zero in the absorption, the onsets and the efficiency. That holds for a uniform film, and for these smeared lines, which have no far tails. Lines with tails could absorb much of that light, and so could a film of very fine grains, unless all three ε₁ are negative. Counting that k would raise the efficiency from 6.7 to 7.6%.", "The remaining notes are on the crystal's structure and ground state.", "Its volume ends 7% smaller than in the measured structure from which it began. The calculation leaves out thermal and zero-point expansion."]}, "run_times": {"this_property": ["HSE06 single point with band energies (76 atoms, 12 k-points, bands at 6 k-points): 32 s on 32 vCPUs (AMD EPYC).", "r²SCAN+rVV10 single point with independent-particle optics (76 atoms, 32 k-points, 295 bands, k·p interpolation between the k-points): 83 s on 16 vCPUs (AMD EPYC).", "r²SCAN+rVV10 single point with independent-particle optics (76 atoms, 32 k-points, 1 k-point for the optics, 97 empty bands): 48 s on 16 vCPUs (AMD EPYC).", "Together these used 52 vCPU-minutes."]}}